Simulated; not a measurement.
{"formula": "V3Ge", "space_group": "Pm-3n", "property": "the elastic constants, and the bulk, shear and Young's moduli", "method": {"name": "small strains, starting from the crystal as relaxed in vdW-DF2", "program": "VASP 6.6.1", "run_in": "vdW-DF2", "as_run": ["VASP strained the relaxed crystal, in vdW-DF2."], "in_general": "The cell is strained slightly along each independent direction, its atoms are relaxed, and the elastic constants are read from the stresses, in the ground state's own method and magnetic order. The moduli are Hill's means for a dense polycrystal at 0 K. They say how a perfect crystal gives at first, and nothing of when it yields or breaks. Our DFT code, VASP or ABINIT gives the forces and stresses, and our own scripts fit the constants to them. Outside our DFT code they also relax the atoms, and they correct VASP's stress for its cutoff."}, "notes": ["VASP strained the relaxed crystal, in vdW-DF2."], "structure": {"cell": {"a": 4.849}, "sites": [["V", "6c", 0.25, 0, 0.5], ["Ge", "2a", 0, 0, 0]], "relaxed_in": "vdW-DF2", "starting_structure": "a measured one from the Crystallography Open Database"}, "values": {"bulk_modulus_in_GPa": 160, "shear_modulus_in_GPa": 37, "Young's_modulus_in_GPa": 102}, "notes_on_the_results": {"notes": ["Elastic constants in GPa (atoms relaxed under strains of about 2%): C₁₁ = 219, C₁₂ = 131, C₄₄ = 32.6.", "A polycrystal, by Hill's mean: bulk modulus 160 GPa, shear modulus 36.7 GPa, Young's modulus 102 GPa, Poisson's ratio 0.39."]}, "run_times": {"this_calculation": ["The learned potential PET-OMat, finite-difference Hessian to precondition DFT's relaxation, 2 runs (8 atoms): 11 to 12 s each on 4 vCPUs (AMD EPYC).", "VASP, vdW-DF2 relaxation in a fixed cell for the elastic constants, 2 runs (8 atoms, 14×14×14 k-mesh): 30 min (4 steps) and 49 min (5 steps) on 16 vCPUs (AMD EPYC).", "Together these used 21 vCPU-hours."]}}